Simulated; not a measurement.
{"formula": "Ni7RhPt2", "space_group": "P-1", "property": "plasma frequency and Fermi velocity", "method": {"name": "r²SCAN", "program": "The DFT code and BoltzTraP2 26.3.1", "known_error": "In our tests on 28 metals, its plasma frequencies missed the measured ones by 13% in the median and were mostly too high, most of all in the magnets Fe and FeSn, at 1.7 and 2.6 times the measured."}, "notes": ["BoltzTraP2 interpolated the bands from 15042 irreducible k-points. The sums over the Fermi surface are at 300 K, without spin–orbit coupling. The plasma frequency is Drude's, unscreened. All electrons are taken to have one mean free path λ, which isn't calculated. Correlations that make electrons heavier are left out.", "These are the figures of the magnetic order that is given, and can change much with that order.", "The remaining notes are on the crystal's structure and ground state.", "r²SCAN can give a metal moments that are too large, or that the real one lacks, and can choose the wrong order."], "structure": {"cell": {"a": 4.426, "b": 4.499, "c": 6.8, "alpha": 103.05, "beta": 108.51, "gamma": 99.57}, "sites": [["Ni", "1a", 0, 0, 0], ["Ni", "2i", 0.1953, 0.5877, 0.1924], ["Ni", "2i", 0.4001, 0.2042, 0.3966], ["Ni", "2i", 0.4014, 0.703, 0.9016], ["Rh", "1g", 0, 0.5, 0.5], ["Pt", "2i", 0.212, 0.1083, 0.7119]], "relaxed_in": "r²SCAN", "starting_structure": "a calculated one from the Alexandria database"}, "values": {"plasma_frequency_eV": 4.77, "rms_fermi_velocity_1e5_m_per_s": 3.4, "resistivity_times_mean_free_path_1e-16_ohm_m2": 9.08, "lowest_plasma_frequency_eV": 4.25, "highest_plasma_frequency_eV": 5.4, "resistivity_times_mean_free_path_along_best_axis_1e-16_ohm_m2": 7.85, "resistivity_times_mean_free_path_along_worst_axis_1e-16_ohm_m2": 10.7, "spin_polarisation_of_current_percent": 13}, "ground_state": {"method": "r²SCAN", "program": "dft", "energy_above_hull_meV_per_atom": 23, "magnetic_order": "ferromagnetic"}, "notes_on_the_results": {"notes": ["The plasma frequency is 5.40 eV at 15° from [111], 4.60 at 5° from b and 4.25 at 22° from [10−1], with a root mean square of 4.77.", "The resistivity times λ is 7.85 × 10⁻¹⁶ Ω m² at 14° from the normal to the ab plane, 9.08 along b and 10.7 at 17° from a, with a harmonic mean of 9.08.", "The mean plasma frequency is 3.58 eV for the majority spin and 3.16 eV for the minority spin, which add in squares. In these sums the two spins have 0.17 and 0.74 states per eV and atom, with root-mean-square velocities of 5.92 and 2.49 × 10⁵ m/s. With one relaxation time, the current's spin polarisation is 13%, in favour of the majority spin."]}, "run_times": {"this_property": ["r²SCAN single point with band energies, 72 runs (10 atoms, 847 k-points, spin-polarised): from 52 s (bands at 386 k-points) to 2.2 min (bands at 384 k-points) on 16 vCPUs, summing to 1.7 h.", "BoltzTraP2, band interpolation and Boltzmann transport, 3 runs (10 atoms, 20 bands): from 16 s (314 irreducible k-points) to 46 s (2,498 irreducible k-points) on 4 vCPUs (Intel Xeon), summing to 84 s.", "BoltzTraP2, band interpolation and Boltzmann transport, 2 runs (10 atoms, 20 bands): 2.1 min (6,916 irreducible k-points) and 14 min (15,042 irreducible k-points) on 32 vCPUs (AMD EPYC).", "Together these used 35 vCPU-hours."]}}